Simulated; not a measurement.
{"formula": "C18H32N8O6PtS4", "space_group": "P-1", "property": "Bader charges", "method": {"name": "r²SCAN+rVV10, with Bader's analysis of the density", "program": "our DFT code", "known_error": "In our tests on over 100 crystals, our DFT code's and VASP's mean charges of an element differed by 0.01 e in the median, and by about 0.3 e at most, in perchlorates, where our DFT code's match a calculation with all the electrons."}, "notes": ["Sites are numbered by element in the order of the structure's list, and are given only where an element's atoms differ by 0.05 e or more.", "A Bader charge is not an oxidation state: in a salt it's usually smaller, and in an alloy it also counts how the atoms share the space.", "Our own script averages the atoms' charges, and gives any maximum of the density on a bond between two like atoms of a non-metal or metalloid to those atoms.", "The values leave out spin–orbit coupling."], "caution": "The crystal's structure or ground state is in some doubt; see the notes after the results.", "values": {"mean_charges_e": {"N": -1.3, "H": 0.16, "Pt": 0.25, "C": 0.68, "O": -1.19, "S": -0.05}, "charges_of_unlike_sites_e": {"H1": 0.5, "H2": 0.47, "H3": 0.09, "H4": 0.1, "H5": 0.05, "H6": 0.06, "H7": 0.01, "H8": 0.02, "H9": 0.51, "H10": 0.04, "H11": 0.08, "H12": 0.07, "H13": 0.02, "H14": 0.49, "H15": 0.05, "H16": 0.08, "C1": 0.32, "C2": 1.04, "C3": 0.35, "C4": 1.01, "C5": 0.35, "C6": 0.88, "C7": 0.93, "C8": 0.33, "C9": 0.88}, "mean_basin_volumes_Å3": {"N": 12.8, "H": 5.5, "Pt": 21.4, "C": 7.9, "O": 16.0, "S": 25.7}}, "structure": {"cell": {"a": 8.609, "b": 9.301, "c": 9.563, "alpha": 90.3, "beta": 114.79, "gamma": 104.37}, "sites": [["N", "2i", 0.0994, 0.3721, 0.1016], ["N", "2i", 0.1183, 0.1503, 0.371], ["N", "2i", 0.2551, 0.4777, 0.9661], ["N", "2i", 0.4219, 0.1944, 0.4993], ["H", "2i", -0.0054, 0.2913, 0.1003], ["H", "2i", 0.0054, 0.1207, 0.2705], ["H", "2i", 0.03, 0.7701, 0.5428], ["H", "2i", 0.142, 0.1661, 0.5996], ["H", "2i", 0.1102, 0.477, 0.2963], ["H", "2i", 0.1771, 0.6029, 0.1809], ["H", "2i", 0.1972, 0.3393, 0.5299], ["H", "2i", 0.1983, 0.4881, 0.7305], ["H", "2i", 0.289, 0.5794, 0.0291], ["H", "2i", 0.3222, 0.5003, 0.2966], ["H", "2i", 0.3486, 0.3813, 0.829], ["H", "2i", 0.3137, 0.7958, 0.3692], ["H", "2i", 0.3551, 0.7107, 0.5433], ["H", "2i", 0.4129, 0.197, 0.6024], ["H", "2i", 0.4185, 0.58, 0.8666], ["H", "2i", 0.4103, 0.9073, 0.5512], ["Pt", "1a", 0, 0, 0], ["C", "2i", 0.1071, 0.2259, 0.4981], ["C", "2i", 0.146, 0.3603, 0.987], ["C", "2i", 0.1823, 0.4954, 0.2249], ["C", "2i", 0.271, 0.1479, 0.3688], ["C", "2i", 0.3075, 0.4809, 0.8405], ["C", "2i", 0.3385, 0.8757, 0.9225], ["C", "2i", 0.378, -0.0001, 0.8362], ["C", "2i", 0.4051, 0.8049, 0.4912], ["C", "2i", 0.4645, 0.8715, 0.0831], ["O", "2i", 0.1974, 0.7741, 0.8571], ["O", "2i", 0.2782, -0.0037, 0.6978], ["O", "2i", 0.4388, 0.7609, 0.1516], ["S", "2i", 0.0613, 0.1955, 0.8623], ["S", "2i", 0.2842, 0.0932, 0.202]], "relaxed_in": "r²SCAN+rVV10", "starting_structure": "a measured one from the Crystallography Open Database"}, "ground_state": {"method": "r²SCAN+rVV10", "program": "our DFT code", "energy_above_hull_meV_per_atom": 190, "magnetic_order": "none"}, "notes_on_the_results": {"notes": ["The basins leave out 4% of the cell, where the density is under 0.001 electrons per bohr³.", "The remaining notes are on the crystal's structure and ground state.", "In our tests on crystals of molecules, so narrow a gap in r²SCAN+rVV10 was typically 25 to 40% narrower than HSE06's."]}, "run_times": {"this_property": ["Our DFT code, r²SCAN+rVV10 single point with Bader charges (69 atoms, 72 k-points): 47 s on 16 vCPUs (AMD EPYC)."]}}